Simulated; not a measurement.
{"formula": "Sr2MnZrO6", "space_group": "Fm-3m", "property": "magnetic ordering temperature, exchange couplings and magnons", "method": {"name": "r²SCAN+U (U = 1.7 eV on Mn) fit to collinear orders' energies, with a classical Monte Carlo", "program": "The DFT code and UppASD 6.0.2", "known_error": "On oxides and fluorides with a U it was mostly too low, and came within a quarter of the measured ordering temperature for 7 of 9 in our first test but only 1 of 11 in a second, where it gave 0.1 to 2 times the measured one, and it was far too high for a ferromagnetic iodide."}, "notes": ["These values belong to the calculated collinear order, which may well not be the real one, and another order would have others.", "The couplings are from the energies of collinear orders, with the relaxed crystal held. 10 runs were made, in cells of up to 40 atoms. The k-meshes have 16 to 36 points.", "The model leaves out anisotropy, which can hold a collinear order against a small gain.", "The Curie–Weiss temperature is much rougher than an ordering temperature, and can have the wrong sign where couplings compete.", "A coupling's neighbours are the number of such pairs that an atom of its first site has, on average.", "With the same couplings, quantum spins S would have mean-field and Curie–Weiss temperatures (S + 1)/S times as large as these classical ones.", "With a U the couplings and magnons may still be too strong. Classical spins order too low, which can hide that in the temperature.", "The remaining notes are on the crystal's structure and ground state.", "In our tests on oxides, the gap in r²SCAN with a U missed measured ones by 0.5 eV on average, and was about as often too wide as too narrow.", "r²SCAN+U can choose the wrong magnetic order, or give one to a crystal that really has none."], "caution": "Some of these results are doubtful; see the notes after them.", "structure": {"cell": {"a": 7.919}, "sites": [["Sr", "8c", 0.25, 0.25, 0.25], ["Mn", "4a", 0, 0, 0], ["Zr", "4b", 0.5, 0.5, 0.5], ["O", "24e", 0.2393, 0, 0]], "relaxed_in": "r²SCAN+U (U = 1.7 eV on Mn)", "starting_structure": "a calculated one from the Materials Project"}, "values": {"neel_temperature_K": null, "mean_field_temperature_K": null, "curie_weiss_temperature_K": -100, "model_keeps_the_order": false, "magnon_bandwidth_meV": null, "mean_spins_with_what_they_induce_μB": {"Mn": 3.0}, "chief_couplings": [{"pair": "Mn–Mn", "distance_Å": 5.6, "neighbours": 12, "spins": "67% opposed", "J_meV": -1.88}, {"pair": "Mn–Mn", "distance_Å": 7.92, "neighbours": 6, "spins": "parallel", "J_meV": -0.54}]}, "ground_state": {"method": "r²SCAN+U", "program": "dft", "energy_above_hull_meV_per_atom": 0, "magnetic_order": "antiferromagnetic"}, "notes_on_the_results": {"notes": ["They are fitted to E = −Σ J e·e over pairs of unit vectors, so a positive J favours parallel spins. There are 2 couplings, out to 7.9 Å, which take in those of longer bonds. The fit misses the energies by 0.15 meV per spin, where those energies span 16 meV per spin. One of the orders lies 1.2 meV per spin below the calculated order.", "All of one atom's couplings add up to: Mn +4.30 meV. In such a sum each counts as positive where it favours this order. In the model, parallel spins lie 15 meV per spin above this order, with the structure held.", "Cooled in UppASD, the model ends in another collinear order, 1.1 meV per spin below this order. That gain is 33.4% of the cooled state's energy. In that state the Mn–Mn pairs at 5.60 Å that are opposed in this order have a mean cosine of −0.50, and the Mn–Mn pairs at 5.60 Å that are parallel in this order have a mean cosine of 0.00.", "In a classical Monte Carlo (UppASD) the cooled state orders at 8.7 K, against 25 K in mean field. Since that state isn't the collinear order that was calculated, neither of its temperatures is given as a value.", "The remaining notes are on the crystal's structure and ground state.", "In rougher runs, whose k-points may differ, another magnetic order has nearly the lowest one's energy, and a gap in r²SCAN+U that is about 0.5 eV wider."]}, "run_times": {"this_property": ["r²SCAN+U single point, 8 runs (spin-polarised): from 28 s (20 atoms, 36 k-points) to 2.2 min (40 atoms, 16 k-points) on 4 vCPUs (Intel Xeon), summing to 8.6 min.", "r²SCAN+U single point, 2 runs (40 atoms, 16 k-points, spin-polarised): 44 to 48 s each on 16 vCPUs.", "UppASD, classical Heisenberg Monte Carlo temperature scan with the model's ground state (2 spins and 18 couplings per cell, supercells of some thousands of spins): 39 s on 16 vCPUs (AMD EPYC).", "Together these used 69 vCPU-minutes."]}}